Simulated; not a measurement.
{"formula": "ZnGeAs2", "space_group": "I-42d", "property": "relaxed structure and ground state", "method": {"name": "AM05", "program": "VASP 6.6.1", "in_general": "The crystal is relaxed with density functional theory in VASP, a plane-wave PAW code, using AM05, a GGA functional, with spin. DFT starts from a learned potential's guess (PET-MAD or PET-OMat) where that lies near the starting structure, and from the starting structure too where the guess goes far. A few collinear magnetic orders are tried wherever a moment survives, and the relaxation keeps the starting symmetry unless such an order lowers it. All this is at 0 K, for perfectly ordered crystals, without zero-point energy, spin–orbit coupling, a Hubbard U or long-range dispersion forces. VASP gives the energies, forces and stresses, and our own optimiser moves the atoms and the cell, with the stress corrected for the finite cutoff."}, "structure": {"cell": {"a": 5.664, "c": 11.196}, "sites": [["Zn", "4a", 0, 0, 0], ["Ge", "4b", 0, 0, 0.5], ["As", "8d", 0.2493, 0.25, 0.125]], "relaxed_in": "AM05", "starting_structure": "a measured one from the Crystallography Open Database", "before_relaxation": {"space_group": "I-42d", "cell": {"a": 5.67, "c": 11.15}, "sites": [["Zn", "4a", 0, 0, 0], ["Ge", "4b", 0, 0, 0.5], ["As", "8d", 0.264, 0.25, 0.125]]}}, "values": {"volume_Å3_per_atom": 22.45, "density_g_per_cm3": 5.32, "formation_energy_eV_per_atom": -0.14, "band_gap_eV": 0.19, "least_direct_gap_eV": 0.19, "magnetic_order": "none"}, "measured": ["Measured at an unlisted temperature: a = 5.670 Å and c = 11.150 Å (Pfister, Acta Crystallographica 11, 221, 1958; COD 2310650). The relaxed volume is 0.2% larger. In the measured cell, the relaxed fractional coordinates put every atom within 0.09 Å of its measured place."], "notes_on_the_results": {"notes": ["Relaxed ZnGeAs₂: space group I-42d, 8 atoms in the primitive cell, 22.45 Å³ per atom, 5.32 g/cm³", "Neighbours: Zn has 4 As at 2.44 Å [ZnAs₄ tetrahedron]. Ge has 4 As at 2.45 Å [GeAs₄ tetrahedron]. As has 2 Zn at 2.44 Å and 2 Ge at 2.45 Å. The shortest Zn–Zn distance is 3.98 Å, Zn–Ge 3.98 Å and Ge–Ge 3.98 Å.", "Formation energy: −0.140 eV per atom, from hcp Zn (space group P6_3/mmc), Ge (space group Fd-3m) and grey As (space group R-3m).", "Magnetism: no moments survive from a start with parallel spins.", "Band gap (AM05): 0.19 eV, direct, at Γ."]}, "run_times": {"this_calculation": ["VASP, AM05 single point, 3 runs (8 atoms): from 37 s (147 k-points) to 49 s (128 k-points) on 16 vCPUs (AMD EPYC), summing to 2.1 min.", "The learned potential PET-OMat, finite-difference Hessian to precondition DFT's relaxation (8 atoms): 9 s on 4 vCPUs (AMD EPYC).", "VASP, AM05 relaxation (8 atoms, 75 k-points, 3 steps): 44 s on 16 vCPUs (AMD EPYC).", "VASP, AM05 single point with band energies (8 atoms, 147 k-points, bands at 89 k-points): 1.9 min on 16 vCPUs (AMD EPYC).", "Together these used 77 vCPU-minutes."]}}